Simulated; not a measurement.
{"formula": "CaIrGa", "space_group": "Imma", "property": "electric field gradients and quadrupole couplings", "method": {"name": "r²SCAN", "program": "dft", "known_error": "These runs use's own PAW data, which differ from the ground state's."}, "notes": ["The gradients are for atoms at rest. Vzz is the tensor's principal value of largest size. A coupling is the size of eQVzz/h, for the isotope's tabulated quadrupole moment Q (Stone, IAEA, INDC(NDS)-0833, 2021).", "Spin–orbit coupling is left out, which can move the gradients at and beside Ir. In our tests it moved some heavy elements' by next to nothing, and Bi's in Bi₂Se₃ by over half."], "caution": "Some of these results are doubtful; see the notes after them.", "structure": {"cell": {"a": 5.357, "b": 5.689, "c": 7.127}, "sites": [["Ca", "4e", 0, 0.25, 0.6362], ["Ir", "4a", 0, 0, 0], ["Ga", "4c", 0.25, 0.25, 0.25]], "relaxed_in": "r²SCAN", "starting_structure": "a calculated one from the Alexandria database"}, "values": {"sites": {"Ca": {"Vzz_1e21_V_per_m2": 0.33, "asymmetry": 0.2, "isotope": "43Ca", "quadrupole_coupling_size_MHz": 0.328, "highest_NQR_line_MHz": 0.07}, "Ir": {"Vzz_1e21_V_per_m2": -26.4, "asymmetry": 0.54, "Vzz_axis": "towards a neighbouring Ir", "isotope": "191Ir", "quadrupole_coupling_size_MHz": 521, "highest_NQR_line_MHz": 273}, "Ga": {"Vzz_1e21_V_per_m2": 9.94, "asymmetry": 0.41, "isotope": "69Ga", "quadrupole_coupling_size_MHz": 41.1, "highest_NQR_line_MHz": 21.1}}}, "ground_state": {"method": "r²SCAN", "program": "dft", "energy_above_hull_meV_per_atom": 41, "magnetic_order": "none"}, "notes_on_the_results": {"notes": ["By Löwdin's projections in the DFT code, Ir's d orbitals hold 8.16 electrons, and dxy + dx²−y² − (dxz + dyz)/2 − dz² is +0.07, with z along the axis of Vzz. These counts move charge from anions to cations, so they compare only between sites with like neighbours, and to about 0.03 electron. A positive imbalance makes Vzz more positive, but uneven p orbitals, which aren't counted, often outweigh it.", "The gradient at Ir is less sure than the known error says.", "At Ca and Ga, a coarser mesh of k-points may change the gradient by up to a quarter, or by 0.04 × 10²¹ V/m² where it is small.", "The remaining notes are on the crystal's structure and ground state.", "The crystal lies 41 meV per atom above another structure of this formula, one from OQMD in space group Pnma."]}, "run_times": {"this_property": ["r²SCAN single point with electric field gradients (6 atoms, 3,888 k-points): 2.1 min on 4 vCPUs (Intel Xeon).", "r²SCAN single point with electric field gradients on a coarser k-mesh as a check (6 atoms, 12×12×12 k-mesh): 24 s on 4 vCPUs (Intel Xeon).", "r²SCAN single point (6 atoms, 10×10×10 k-mesh): 24 s on 4 vCPUs (AMD EPYC).", "Together these used 12 vCPU-minutes."]}}